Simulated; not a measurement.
{"step": "AlH(CH3)2* → AlH(CH3)* + CH3*", "covered_by": "Cl*, 14 in the cell, or 9.6 a nm²", "face": "θ-CuAl₂(001)", "about": "Part of a network of reactions for the thermal atomic layer deposition of CuAl2 on itself. The slab was cut from the crystal at rev-vdW-DF2's lattice (a = 6.044, c = 4.870 Å), and is 7.1 Å thick, with its lowest 55% of atoms held and Al outermost. In rev-vdW-DF2 it had the lowest surface energy of 29 endings of 9 low-index faces that aren't polar, each in its smallest cell, at chemical potentials midway between those of the film's equilibria with its two neighbouring solids. In rev-vdW-DF2's tests of this slab with Cl, CO and an adatom, a finer k-mesh than the energies' moved an energy of adsorption by up to 0.07 eV (5.8%), a wider cell (where the site was the same) by 0.02 eV (1.8%), and more held layers by 0.10 eV (8.0%), where the percentages are of those energies' mean size. The film is taken to be this form of the crystal, though it may grow in another, or be amorphous.", "method": "Plane-wave PAW DFT in our DFT code. rev-vdW-DF2 made the structures and vibrations, from starts that learned potentials proposed, and r²SCAN+rVV10, optB88-vdW and RPBE are single points on those structures. optB88-vdW is close kin to rev-vdW-DF2, so their agreement shows little. RPBE has no dispersion, so it binds large fragments too weakly, to the slab and to each other. A star marks what is adsorbed. Energies are electronic, with no zero-point energy unless they say so. PET-MAD ran with D3 dispersion. The slab is Al64Cu24, with its lowest 48 atoms held, in a cell of 1.46 nm² by 27.5 Å, with a dipole correction. Its k-mesh is 3×3 for structures and 3×3 for energies, which are extrapolated from a Gaussian smearing of 0.2 eV. Each energy had a search for lower electronic states. rev-vdW-DF2's also tested for a magnet, and the other methods have spin only where it found one. In a bond or a structure the slab's atoms are marked (s) and the layer's (l), and z is from the slab's highest atom under the layer alone. Atoms count as bonded within 1.22 times the sum of their covalent radii plus 0.1 Å, and hollows of different stacking aren't told apart. Wavenumbers are with the slab held still, so by the reduced mass the stretch of a bond to one of its atoms is too low, by up to about half where that atom is much the lighter. The layer is held still too, so the stretch of a heavy atom's bond to one of its light atoms can be several times too low. The layer's copies are spectators, and whatever the equation names is added to them. Every structure has that same count, which stay whole on the slab but are arranged anew, and its energy is taken against the layer alone, as its own search arranged it, which needn't be the lowest way. What is added can squeeze the spectators into the rest of a small cell, which can cost more than on a wide face at this coverage. Only a metal atom that is added, bare or in a complex, may bond to spectators, and not if one of its ligands is their like. Any other bond to one counts as another species, and so as another step. Whether such a layer would form, or last at a process's temperature, isn't tested here. Each reactant and product is at its lowest found, in a cell of its own with the whole layer. But AlH(CH3)2* was sought by landing the free molecule, so a lower form may lie behind a barrier. A path may pass through such a form, and the values still count from the given one.", "the_layer_alone_in_rev-vdW-DF2": {"copies_by_their_bonds": {"Cl to 2 Al": 8, "Cl to 1 Al": 5, "Cl to 3 Al": 1}, "it_rebuilds_the_face": "It moves atoms of the slab by up to about 1.7 Å."}, "search": "The learned potential PET-MAD began 18 scans and 40 guesses with the bonds half made, tried tops in 80 further arrangements of the spectators, and refined the lowest. DFT tried 2 of its lowest paths, and a lower one may exist. Moves between sites, of the spectators too, are taken to be faster than the step.", "known_errors": ["Against 15 barriers of small molecules on Ru, Rh, Ir and NiAl, derived from measurements (three are those of functionals that match molecular beams, one of them RPBE), the mean absolute error was 0.41 eV (46% of the mean size) in rev-vdW-DF2, 0.50 (55%) in r²SCAN+rVV10, 0.35 (39%) in optB88-vdW and 0.16 (18%) in RPBE. On average rev-vdW-DF2 put the 7 from the gas 0.56 eV (77%) too low, the 5 splittings on the surface 0.29 eV (31%) too low and the 3 recombinations 0.28 eV (22%) too high. In rev-vdW-DF2, 29 differences between them of over 0.2 eV (0.87 on average) were 58% off, and 86% had the right sign. So rev-vdW-DF2 missed our pass mark (0.2 eV and 25%, with differences under 50% off and 85% right in sign). RPBE met it. Trends between faces are barely tested. No measured case had a halogen, a precursor or a large ligand, or was on Mo or a silicide.", "In all 26 whole reactions that were checked against tabulated enthalpies (of metal halides, carbonyls and RuO₄), all four methods put the way from the gaseous precursor to the film too far uphill, by a mean 1.6 to 1.9 eV a molecule (47% to 57% of the mean size). Their spread doesn't show this error, and how it's shared among the steps is unknown.", "That check is of clean faces. Among spectators only two values were checked, water's binding among O on Ru and CO's barrier to burning among O on Rh (with 0.44 of a layer, against the measured 0.5), and the mean absolute error was 0.18 eV (20% of the mean size) in rev-vdW-DF2, 0.33 (37%) in r²SCAN+rVV10, 0.18 (21%) in optB88-vdW and 0.27 (30%) in RPBE. These are too few for a pass.", "A lower arrangement may exist. A fragment that is no step's reactant has seldom had such a start.", "Of 161 random states and tops on covered faces, a search twice as long from another seed found one lower by over 0.1 eV for 29 (18%), by 1.12 eV at most, and only a higher one for 25. It found one for 1 of the 2 that had none.", "In 14 random cases with no spin in the narrower cells, VASP's r²SCAN+rVV10 gave the saddles' heights over their two ends within 0.008 eV of this program's on average (1.0% of their mean size), and 0.04 eV at worst."], "outcome": "The top is a saddle that was converged on DFT's forces, with a negative curvature along its mode. DFT relaxations from its two sides gave the structures before and after it. Those could stop at 0.05 eV/Å, so either may be a shelf and no true minimum.", "top_above_the_reactants_eV": {"covered": {"rev-vdW-DF2": 1.0, "r²SCAN+rVV10": 1.28, "optB88-vdW": 1.36, "RPBE": 1.36, "range": "0.36 eV, 29% of their mean size (0.36 eV without RPBE)"}, "clean": {"rev-vdW-DF2": 0.17, "r²SCAN+rVV10": 0.1, "optB88-vdW": 0.22, "RPBE": 0.28}}, "top_above_the_free_molecule_eV": {"covered": {"r²SCAN+rVV10": -0.08, "optB88-vdW": -0.14, "RPBE": 0.99, "signs": "differ, but only by RPBE's"}, "clean": {"rev-vdW-DF2": -1.36, "r²SCAN+rVV10": -1.61, "optB88-vdW": -1.34, "RPBE": -0.69}}, "top_above_the_products_eV": {"covered": {"rev-vdW-DF2": 1.64, "r²SCAN+rVV10": 1.98, "optB88-vdW": 2.1, "RPBE": 1.88, "range": "0.46 eV, 24% of their mean size (0.46 eV without RPBE)"}, "clean": {"rev-vdW-DF2": 0.24, "r²SCAN+rVV10": 0.07, "optB88-vdW": 0.37, "RPBE": 0.47}}, "reaction_energy_eV": {"covered": {"rev-vdW-DF2": -0.64, "r²SCAN+rVV10": -0.69, "optB88-vdW": -0.74, "RPBE": -0.52, "range": "0.22 eV, 34% of their mean size (0.10 eV without RPBE)", "signs": "agree"}, "clean": {"rev-vdW-DF2": -0.07, "r²SCAN+rVV10": 0.03, "optB88-vdW": -0.15, "RPBE": -0.19}}, "rise_of_the_top_from_the_clean_face_eV": {"r²SCAN+rVV10": 1.53, "optB88-vdW": 1.2, "RPBE": 1.68, "signs": "agree"}, "rates": {"about": "By transition-state theory, at kT/h over the highest in free energy of the top and the two sides, with no tunnelling, diffusion or count of equivalent paths. Where two fragments meet, a constant is per site, and is to be multiplied by both coverages. The adsorbate's atoms vibrate harmonically on a rigid slab, with imaginary modes and those under 50 cm⁻¹ raised to that, which understates the entropy of what is loosely bound. They leave out the layer's own vibrations and the entropy of its arrangements.", "°C": [200, 300, 400], "forward": {"rev-vdW-DF2_zero_point_change_to_the_top_eV": 0.04, "rev-vdW-DF2_prefactor_over_the_top_at_300_°C_per_s": "2.0e+11", "log10_rate_constant_per_s": {"rev-vdW-DF2": [0.3, 2.2, 3.5], "r²SCAN+rVV10": [-2.7, -0.3, 1.4], "optB88-vdW": [-3.5, -1.0, 0.8], "RPBE": [-3.5, -1.0, 0.8], "range": [3.8, 3.2, 2.7], "range_without_RPBE": [3.8, 3.2, 2.7]}}, "backward": {"rev-vdW-DF2_zero_point_change_to_the_top_eV": -0.01, "rev-vdW-DF2_prefactor_over_the_top_at_300_°C_per_s": "1.0e+12", "log10_rate_constant_per_s": {"rev-vdW-DF2": [-5.4, -2.4, -0.3], "r²SCAN+rVV10": [-9.0, -5.3, -2.7], "optB88-vdW": [-10.3, -6.4, -3.7], "RPBE": [-8.0, -4.5, -2.1], "range": [4.9, 4.0, 3.4], "range_without_RPBE": [4.9, 4.0, 3.4]}}, "from_the_gas": {"about": "Of an ideal gas that is trapped at every collision, and then either leaves or takes this step, on 15 sites a nm². It assumes a free way to where the path begins, which may be a ready hole in the layer, so the real chance may be orders of magnitude lower.", "collisions_per_site_and_s_at_10_Pa": [11000.0, 9600.0, 8900.0], "log10_chance_per_collision_if_the_way_in_is_free": {"rev-vdW-DF2": [-5.7, -5.8, -5.9], "r²SCAN+rVV10": [-7.0, -6.9, -6.8], "optB88-vdW": [-6.3, -6.3, -6.3], "RPBE": [-18.4, -16.3, -14.8], "range": [12.7, 10.5, 8.9], "range_without_RPBE": [1.3, 1.1, 0.9]}}}, "in_rev-vdW-DF2": {"apart": {"AlH(CH3)2*": "H to 1 Al; Al to a spectator's Cl", "AlH(CH3)*": "H to 1 Al; Al to a spectator's Cl (×2)", "CH3*": "C to 1 Al"}, "along_the_path": {"before": {"eV_against_the_top_on_the_structures_mesh": -0.04, "parting_Al1–C2_Å": 2.33, "bonded": "C to 1 Al; H to 1 Al; Al to a spectator's Cl (×2)"}, "top": {"eV_against_the_top_on_the_structures_mesh": 0.0, "parting_Al1–C2_Å": 2.54, "bonded": "C to 1 Al; H to 1 Al; Al to a spectator's Cl (×2)"}, "after": {"eV_against_the_top_on_the_structures_mesh": -0.55, "parting_Al1–C2_Å": 3.39, "bonded": "Al to 1 Al; C to 1 Al; H to 1 Al; Al to a spectator's Cl (×3)"}}, "at_the_top": {"bonds_to_the_slab_Å": {"C2–Al(s)": [2.03], "H10–Al(s)": [1.72]}, "own_bonds_Å": {"Al1–C2": 2.54, "Al1–C6": 1.95, "Al1–H10": 1.67}, "bader_charge_e": 0.1, "bader_charges_e": {"Al1": 2.27, "C2": -0.75, "C6": -0.7}, "work_function_eV": {"the_layer_alone": 5.3, "with_it": 5.13}, "wavenumbers_cm-1": "9i 93 101 178 198 204 223 265 397 443 545 637 668 707 711 763 880 1060 1187 1382 1399 1401 1419 1810 2858 2940 2963 3011 3017 3033", "to_the_nearest_spectators_Å": ["Al1–Cl(l) 2.31", "Al1–Cl(l) 2.41", "H3–Cl(l) 2.44"], "structure_Å": "Al1 0.00 0.00 1.95; C2 2.38 0.48 1.23; H3 2.02 -0.54 1.44; H4 3.29 0.59 1.85; H5 1.72 1.33 1.50; C6 0.11 -0.14 3.89; H7 0.51 0.79 4.33; H8 0.75 -0.98 4.19; H9 -0.89 -0.31 4.31; H10 -0.08 0.28 0.31; Al(s) 2.68 0.59 -0.78; Al(s) -0.52 -0.29 -1.25; Cl(l) 0.05 -2.27 1.52; Cl(l) -0.80 2.27 2.04; Cl(l) 3.24 -2.63 1.09"}}, "notes": ["AlH(CH3)2* is bound differently on the clean face (Al to 3 Al; H to 1 Al), so the two faces' values are of unlike states.", "AlH(CH3)* is bound differently on the clean face (Al to 3 Al; H to 1 Al), so the two faces' values are of unlike states.", "The two faces' tops are bound in unlike ways, so their difference includes a change of path."], "doubts": ["The barrier to getting through the layer from the gas has no estimate here, and may be what limits this step.", "Some of these results are doubtful; see the notes after them."], "notes_on_the_results": {"doubts": ["AlH(CH3)2*, with the layer, moves an atom of the slab by about 2.08 Å, so it doesn't simply lie on the face as that was cut.", "AlH(CH3)*, with the layer, moves an atom of the slab by about 2.25 Å, so it doesn't simply lie on the face as that was cut.", "In rev-vdW-DF2 1 of 5 starts of AlH(CH3)* didn't stay as they were. The lowest of those became Al(CH3)* + H*, 1.04 eV above the given state, which may be short-lived.", "CH3*, with the layer, moves an atom of the slab by about 1.93 Å, so it doesn't simply lie on the face as that was cut.", "In rev-vdW-DF2 1 of 5 starts of CH3* didn't stay as they were. The lowest of those moved an atom of the surface by 2.3 Å, 0.01 eV above the given state.", "The top, with the layer, moves an atom of the slab by about 1.81 Å, so it doesn't simply lie on the face as that was cut."]}, "run_times": ["a search for a fragment's layers with the learned potential PET-MAD (108 atoms): 1,717 s on 16 vCPUs (AMD EPYC).", "anneals by molecular dynamics, and relaxations with a learned potential, and not DFT (102 atoms): 121 s on one shared H100.", "relaxations with a learned potential, and not DFT (102 atoms): 2 s on one shared H100.", "rev-vdW-DF2 relaxation of a slab in our DFT code, 5 runs (102 atoms): 93 to 463 s each on 16 vCPUs (AMD EPYC, Intel Xeon).", "rev-vdW-DF2 single point on a slab in our DFT code, with a search for lower electronic states, 4 runs (102 to 112 atoms): 95 to 375 s each on 16 vCPUs (AMD EPYC, Intel Xeon).", "a search for a fragment's poses with the learned potential PET-MAD (98 atoms): 1,267 s on 16 vCPUs (AMD EPYC).", "a search for a step's saddles with the learned potential PET-MAD, 2 runs (98 to 112 atoms): 1,240 to 2,287 s each on 16 vCPUs (AMD EPYC).", "a search for a fragment's poses among spectators with the learned potential PET-MAD (112 atoms): 1,424 s on 16 vCPUs (Intel Xeon).", "rev-vdW-DF2 search for a saddle and its ends in our DFT code, with the learned potential PET-MAD choosing the steps (112 atoms): 2,453 s on 16 vCPUs (Intel Xeon).", "r²SCAN+rVV10 single point on a slab in our DFT code, with a search for lower electronic states, 2 runs (102 to 112 atoms): 221 to 393 s each on 16 vCPUs (AMD EPYC).", "optB88-vdW single point on a slab in our DFT code, with a search for lower electronic states, 2 runs (102 to 112 atoms): 95 to 97 s each on 16 vCPUs (AMD EPYC, Intel Xeon).", "RPBE single point on a slab in our DFT code, with a search for lower electronic states, 2 runs (102 to 112 atoms): 44 to 51 s each on 16 vCPUs (AMD EPYC).", "rev-vdW-DF2 force constants of an adsorbate by finite differences in our DFT code, 2 runs (112 atoms): 928 to 3,672 s each on 16 vCPUs (AMD EPYC, Intel Xeon)."]}